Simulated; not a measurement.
{"formula": "Ti2RhGa", "space_group": "Cmmm", "property": "orbital make-up of the electronic states", "method": {"name": "r²SCAN, with Löwdin's projections of the states", "program": "our DFT code", "known_error": "In our tests on 61 crystals, our DFT code and VASP agreed within 0.05 eV on a centre and 1 point on a share nine times in ten, but another choice of orbitals often changes a share by 10 to 60% of itself, and typically moves a centre by 0.1 eV, or by 0.3 for an early metal's d and 0.7 for a metal's p."}, "notes": ["Our DFT code projects the states on free atoms' orbitals, made orthogonal by Löwdin's method, and our own script averages over energy, so counts and shares are approximate.", "A shell's centre is the mean energy of the middle 80% of its filled states, over all its element's atoms, and its marks are the means around their 10% and 90% points. Its count includes its share of the bonds, so a formally empty shell has one too.", "Energies are from the Fermi level, and states are counted down to −12 eV, or −17 for Ti 3d, Ga 4s and Ga 4p. A shell may have gaps between its marks, so its centre is a mean and needn't be a level. Weight in a distant band can pull a mark far out, and the centre too.", "Densities of states are of both spins, and are converged to about 5%, except beside narrow peaks and in dips. Those at the Fermi level are averaged over about 0.1 eV, so beside a steep edge they take in its tail.", "The rest of the states lies in shells that aren't named, such as most elements' outer s, or in no orbital, as between the atoms. Most metals' empty p shells aren't projected on, so their neighbours' counts and shares take in part of that weight.", "The remaining notes are on the crystal's structure and ground state.", "r²SCAN can give a metal moments that are too large, or that the real one lacks, and can choose the wrong order."], "structure": {"cell": {"a": 5.547, "b": 7.581, "c": 2.875}, "sites": [["Ti", "4e", 0.25, 0.25, 0], ["Rh", "2c", 0.5, 0, 0.5], ["Ga", "2d", 0, 0, 0.5]], "relaxed_in": "r²SCAN", "starting_structure": "a calculated one from the Open Quantum Materials Database"}, "values": {"filled_shells": {"Ti 3d": {"electrons_per_atom": 2.9, "centre_eV": -1.84, "lower_mark_eV": -4.4, "upper_mark_eV": -0.3}, "Rh 4d": {"electrons_per_atom": 8.3, "centre_eV": -3.0, "lower_mark_eV": -4.2, "upper_mark_eV": -1.4}, "Ga 4s": {"electrons_per_atom": 1.2, "centre_eV": -7.08, "lower_mark_eV": -8.9, "upper_mark_eV": -3.0}, "Ga 4p": {"electrons_per_atom": 2.6, "centre_eV": -3.02, "lower_mark_eV": -6.1, "upper_mark_eV": -0.9}}, "states_at_the_fermi_level_per_eV_per_atom": 0.63, "mean_states_per_eV_per_atom_in_ranges_from_the_fermi_level": {"−1.5 to 0 eV": 0.76, "−0.3 to 0 eV": 0.72, "0 to 0.3 eV": 0.62, "0 to 1.5 eV": 0.89}, "shares_at_the_fermi_level_percent": {"Ti 3d": 69, "Rh 4d": 15, "Ga 4p": 6, "Ga 4s": 1, "the rest": 9}, "states_at_the_fermi_level_per_eV_per_atom_of_its_element": {"Ti 3d": 0.88, "Rh 4d": 0.37, "Ga 4s": 0.016, "Ga 4p": 0.16}}, "ground_state": {"method": "r²SCAN", "program": "our DFT code", "energy_above_hull_meV_per_atom": 69, "magnetic_order": "antiferromagnetic"}, "notes_on_the_results": {"notes": ["Within 1.5 eV of the Fermi level the density of states, per eV and atom and averaged over about 0.1 eV, is highest (1.14) at the upper end of that range. Within 1.5 eV of the Fermi level it is lowest (0.61) at +0.20 eV."]}, "run_times": {"this_property": ["Our DFT code, r²SCAN single point with density of states (8 atoms, 420 k-points, 2,484-point k-mesh for the density of states, spin-polarised): 30 s on 16 vCPUs (AMD EPYC)."]}}